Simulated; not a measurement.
{"formula": "V2MnGa", "space_group": "Immm", "property": "magnetic ground state among collinear orders", "method": {"name": "r²SCAN", "program": "dft", "known_error": "On metals of V to Ni other than oxides and halides in our tests, it told rightly whether a magnet has a net moment or is an antiferromagnet in 82 of 96, made strong magnets' net moments 14% too large on average, and gave moments to 13 of 22 that have no magnetic order. Its competing phases and elements may have used any of our builds. Put on one zero, their energies agreed within 0.13 meV per atom in nine of ten, but about one magnetic run in fifty ended in another state."}, "notes": ["The moments are spins alone, and a site's is that within a sphere whose radius is about 0.4 of its atom's shortest bond.", "Plain r²SCAN's moments in the antiferromagnetic metals that we tested were about right where the measured ones are large, but 1 to 2 μB too high where those are about 2 μB or less. Plain r²SCAN also gives moments, small or large, to many metals that have no magnetic order.", "r²SCAN's large moments on V made several metals' volumes over 5% too large in our tests."], "caution": "Some of these results are doubtful; see the notes after them.", "structure": {"cell": {"a": 3.18, "b": 4.133, "c": 8.375}, "sites": [["V", "4i", 0, 0, 0.2425], ["Mn", "2b", 0, 0.5, 0.5], ["Ga", "2d", 0.5, 0, 0.5]], "relaxed_in": "r²SCAN", "starting_structure": "a calculated one from the Alexandria database"}, "values": {"magnetic_order": "antiferromagnetic", "kind_of_order_is_decided_in_this_method": true, "net_moment_μB_per_formula_unit": 0.0, "site_moments_μB": {"V": [1.53, -1.53], "Mn": [3.04, -3.04], "Ga": [0.05, -0.05]}, "list_of_orders": [{"order": "the ground state's order (spins opposed in all of the Mn–V pairs at 2.58 Å and all of the V–V pairs at 2.61 Å)", "energy_meV_per_magnetic_atom": -122}, {"order": "parallel spins on Mn with V opposed (0.8 μB on V)", "energy_meV_per_magnetic_atom": 0}, {"order": "spins opposed in half of the Mn–V pairs at 2.58 Å and half of the V–V pairs at 2.61 Å (0.3 μB on V)", "energy_meV_per_magnetic_atom": 41}]}, "ground_state": {"method": "r²SCAN", "program": "dft", "energy_above_hull_meV_per_atom": 41}, "notes_on_the_results": {"notes": ["By their coarse meshes of k-points, the list's energies can be several meV off.", "Spins are opposed in all of the Mn–V pairs at 2.58 Å and in all of the V–V pairs at 2.61 Å. The spins form alternating (100) layers, 1.6 Å apart.", "This is the lowest state found from 24 collinear starts. The list's distances and energies, per V or Mn atom, are from rougher runs with fewer k-points, on one structure close to the final one. With the two compared states relaxed and with the full k-points, this state lies 109 meV per V or Mn atom below the state whose large Mn spins are parallel."]}}